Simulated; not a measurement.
{"formula": "BiSb7Te12", "space_group": "C2/m", "property": "orbital make-up of the electronic states", "method": {"name": "r²SCAN+rVV10, with Löwdin's projections of the states", "program": "our DFT code", "known_error": "In our tests on 61 crystals, our DFT code and VASP agreed within 0.05 eV on a centre and 1 point on a share nine times in ten, but another choice of orbitals often changes a share by 10 to 60% of itself, and typically moves a centre by 0.1 eV, or by 0.3 for an early metal's d and 0.7 for a metal's p."}, "notes": ["Our DFT code projects the states on free atoms' orbitals, made orthogonal by Löwdin's method, and our own script averages over energy, so counts and shares are approximate.", "A shell's centre is the mean energy of the middle 80% of its filled states, over all its element's atoms, and its marks are the means around their 10% and 90% points. Its count includes its share of the bonds, so a formally empty shell has one too.", "Energies are from the valence-band top, and states are counted down to −17 eV. A shell may have gaps between its marks, so its centre is a mean and needn't be a level. Weight in a distant band can pull a mark far out, and the centre too.", "The shares of the highest filled and the lowest empty state are means over any states that are degenerate with them. Those within 0.3 eV can differ, since a flatter band nearby can outweigh that state.", "The rest of the states lies in shells that aren't named, such as most elements' outer s, or in no orbital, as between the atoms.", "These states are calculated without spin–orbit coupling, which would split Bi 6p, Sb 5p and Te 5p, and could mix or swap the make-up of the band edges.", "The remaining notes are on the crystal's structure and ground state.", "The ground state's band edges weren't searched for again with spin–orbit coupling, so its gap with that may be too wide. The ground state's two gaps alone don't show whether spin–orbit coupling has inverted the bands.", "Without spin–orbit coupling, the gap in r²SCAN+rVV10 of a compound of Pb, Bi or Po can be far wider than the real one, as it is in PbTe and Bi₂Te₃.", "With spin–orbit coupling a gap in r²SCAN+rVV10 is usually too narrow, unless the bands are inverted, so it needn't be nearer the real one than the gap without."], "structure": {"cell": {"a": 14.898, "b": 17.192, "c": 11.474, "beta": 115.62}, "sites": [["Bi", "4i", 0.1035, 0, 0.8066], ["Sb", "4i", 0.3949, 0, 0.1879], ["Sb", "8j", 0.1004, 0.2498, 0.8055], ["Sb", "8j", 0.146, 0.375, 0.1919], ["Sb", "8j", 0.1477, 0.1257, 0.1908], ["Te", "2a", 0, 0, 0], ["Te", "2b", 0, 0.5, 0], ["Te", "4g", 0, 0.2499, 0], ["Te", "4i", 0.2198, 0, 0.6411], ["Te", "4i", 0.2852, 0, 0.3531], ["Te", "8j", 0.0341, 0.3754, 0.3547], ["Te", "8j", 0.0393, 0.1284, 0.3591], ["Te", "8j", 0.215, 0.2503, 0.6455], ["Te", "8j", 0.2491, 0.3741, -0.0004]], "relaxed_in": "r²SCAN+rVV10", "starting_structure": "an ordered model of a disordered alloy, made by putting other elements into a structure from the Materials Project or the Crystallography Open Database and relaxing it with the learned potential PET-OMat"}, "values": {"filled_shells": {"Bi 6s": {"electrons_per_atom": 2.0, "centre_eV": -11.25, "lower_mark_eV": -13.4, "upper_mark_eV": -5.0}, "Bi 6p": {"electrons_per_atom": 2.6, "centre_eV": null, "lower_mark_eV": null, "upper_mark_eV": -2.1}, "Sb 5s": {"electrons_per_atom": 1.9, "centre_eV": -9.17, "lower_mark_eV": -12.6, "upper_mark_eV": -2.2}, "Sb 5p": {"electrons_per_atom": 2.8, "centre_eV": null, "lower_mark_eV": null, "upper_mark_eV": -2.2}, "Te 5s": {"electrons_per_atom": 1.9, "centre_eV": -11.35, "lower_mark_eV": -12.8, "upper_mark_eV": -7.2}, "Te 5p": {"electrons_per_atom": 4.3, "centre_eV": -2.85, "lower_mark_eV": -6.0, "upper_mark_eV": -0.9}}, "shares_within_0.3_eV_of_the_valence_band_top_percent": {"Te 5p": 72, "Sb 5s": 14, "Sb 5p": 8, "Te 5s": 2, "Bi 6p": 1, "Bi 6s": 1, "the rest": 3}, "shares_within_0.3_eV_of_the_conduction_band_bottom_percent": {"Sb 5p": 57, "Te 5p": 25, "Te 5s": 7, "Bi 6p": 6, "Sb 5s": 1, "the rest": 4}, "shares_of_the_highest_filled_state_percent": {"Te 5p": 76, "Sb 5s": 18, "Bi 6s": 1, "the rest": 5}, "shares_of_the_lowest_empty_state_percent": {"Sb 5p": 60, "Te 5s": 21, "Bi 6p": 8, "Te 5p": 6, "Sb 5s": 1, "the rest": 4}}, "ground_state": {"method": "r²SCAN+rVV10", "program": "our DFT code", "energy_above_hull_meV_per_atom": 0, "magnetic_order": "none"}, "notes_on_the_results": {"notes": ["Part of Bi 6p lies far down, among the s bands, which pull its lower mark down to −9.6 eV, and can pull its centre too, which comes out at −4.01 eV, so neither is given as a value.", "Part of Sb 5p lies far down, among the s bands, which pull its lower mark down to −9.5 eV, and can pull its centre too, which comes out at −4.13 eV, so neither is given as a value."]}, "run_times": {"this_property": ["Our DFT code, r²SCAN+rVV10 single point with density of states (40 atoms, 3×3×3 k-mesh, 6×6×6 k-mesh for the density of states): 8.2 min on 16 vCPUs (AMD EPYC)."]}}